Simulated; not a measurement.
{"formula": "Ba2AgAuP2", "space_group": "P-6m2", "property": "electric field gradients and quadrupole couplings", "method": {"name": "r²SCAN+rVV10", "program": "dft", "known_error": "These runs use's own PAW data, which differ from the ground state's."}, "notes": ["The gradients are for atoms at rest. Vzz is the tensor's principal value of largest size. A coupling is the size of eQVzz/h, for the isotope's tabulated quadrupole moment Q (Stone, IAEA, INDC(NDS)-0833, 2021). A site's number counts its element's sites in the structure's order.", "Spin–orbit coupling is left out, which can move the gradients at and beside Au. In our tests it moved some heavy elements' by next to nothing, and Bi's in Bi₂Se₃ by over half."], "caution": "Some of these results are doubtful; see the notes after them.", "values": {"sites": {"Ba": {"Vzz_1e21_V_per_m2": -4.34, "asymmetry": 0.0, "isotope": "137Ba", "quadrupole_coupling_size_MHz": 24.7, "highest_NQR_line_MHz": 12.4}, "Ag": {"Vzz_1e21_V_per_m2": 24.8, "asymmetry": 0.0}, "Au": {"Vzz_1e21_V_per_m2": 55.2, "asymmetry": 0.0, "Vzz_axis": "along c", "isotope": "197Au", "quadrupole_coupling_size_MHz": 730, "highest_NQR_line_MHz": 365}, "P1": {"Vzz_1e21_V_per_m2": -7.9, "asymmetry": 0.0}, "P2": {"Vzz_1e21_V_per_m2": -4.25, "asymmetry": 0.0}}}, "structure": {"cell": {"a": 4.445, "c": 8.951}, "sites": [["Ba", "2g", 0, 0, 0.2501], ["Ag", "1c", "1/3", "2/3", 0], ["Au", "1f", "2/3", "1/3", 0.5], ["P", "1d", "1/3", "2/3", 0.5], ["P", "1e", "2/3", "1/3", 0]], "relaxed_in": "r²SCAN+rVV10", "starting_structure": "a calculated one from the Open Quantum Materials Database"}, "ground_state": {"method": "r²SCAN+rVV10", "program": "dft", "energy_above_hull_meV_per_atom": 1, "magnetic_order": "none"}, "notes_on_the_results": {"notes": ["By Löwdin's projections in the DFT code, Au's d orbitals hold 9.62 electrons, and dxy + dx²−y² − (dxz + dyz)/2 − dz² is −0.03, with z along the axis of Vzz. These counts move charge from anions to cations, so they compare only between sites with like neighbours, and to about 0.03 electron. A positive imbalance makes Vzz more positive, but uneven p orbitals, which aren't counted, often outweigh it.", "The gradient at Au is less sure than the known error says. Those of linear gold(I) were 11 to 38% too small, and those of square-planar gold(III) up to 1.9 mm/s off, most of all where the measured one is near zero.", "At Ba, Ag, P1 and P2, a coarser mesh of k-points may change the gradient by up to a quarter, or by 0.04 × 10²¹ V/m² where it is small."]}, "run_times": {"this_property": ["r²SCAN+rVV10 single point with electric field gradients (6 atoms, 2,916 k-points): 36 s on 4 vCPUs (Intel Xeon).", "r²SCAN+rVV10 single point with electric field gradients on a coarser k-mesh as a check (6 atoms, 1,372 k-points): 21 s on 4 vCPUs (Intel Xeon).", "r²SCAN+rVV10 single point (6 atoms, 726 k-points): 25 s on 4 vCPUs (AMD EPYC).", "Together these used 5.5 vCPU-minutes."]}}